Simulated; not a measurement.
{"formula": "Ba2CePaS6", "space_group": "P2_1/c", "property": "magnetic ground state among collinear orders", "method": {"name": "r²SCAN+rVV10", "program": "dft", "known_error": "On compounds of Ce, Yb and the actinides in our tests, it told rightly whether a magnet has a net moment or is an antiferromagnet in 29 of 41, and gave moments to 30 of 43 that have no magnetic order. Its competing phases and elements may have used any of our builds. Put on one zero, their energies agreed within 0.13 meV per atom in nine of ten, but about one magnetic run in fifty ended in another state."}, "notes": ["The moments are spins alone, and a site's is that within a sphere whose radius is about 0.4 of its atom's shortest bond.", "The values with spin–orbit coupling rest on a further run, with no atom moved and the spins started along c. All the others leave it out. A small change in Ce's spin doesn't show that the coupling matters little.", "Few compounds of Pa have been made, so a missing competing phase is likelier than usual.", "r²SCAN leaves the 4f electron of trivalent Ce at the Fermi level, which can make an insulator a metal. A partly filled 4f shell has several states in r²SCAN, and a calculation can end in one that is up to 0.1 eV per atom above the lowest.", "The ground state's two gaps alone don't show whether spin–orbit coupling has inverted the bands.", "Beside the open 4f shell of trivalent Ce, Eu or Yb, the gap in r²SCAN+rVV10 usually opens at the 4f levels, and was 4 to 8 times too narrow in our tests on five oxides.", "With spin–orbit coupling a gap in r²SCAN+rVV10 is usually too narrow, unless the bands are inverted, so it needn't be nearer the real one than the gap without.", "The moment on Ce is the spin alone, without the orbital moment, which opposes the spin and is usually larger."], "caution": "Some of these results are doubtful; see the notes after them.", "structure": {"cell": {"a": 7.24, "b": 7.593, "c": 12.701, "beta": 124.72}, "sites": [["Ba", "4e", 0.2691, 0.0671, 0.7496], ["Ce", "2a", 0, 0, 0], ["Pa", "2d", 0.5, 0, 0.5], ["S", "4e", 0.1609, 0.0279, 0.2586], ["S", "4e", 0.2548, 0.6908, 0.0494], ["S", "4e", 0.3651, 0.2089, 0.0526]], "relaxed_in": "r²SCAN+rVV10", "starting_structure": "a calculated one from the Alexandria database"}, "values": {"magnetic_order": "ferromagnetic", "kind_of_order_is_decided_in_this_method": false, "net_moment_μB_per_formula_unit": 1.0, "magnetisation_T": 0.041, "site_moments_μB": {"Ce": 0.99}, "with_spin_orbit": {"sizes_of_spin_moments_μB": {"Ce": 0.98}, "net_spin_moment_μB_per_formula_unit": 0.99}, "without_it_on_the_same_k_points": {"sizes_of_spin_moments_μB": {"Ce": 0.99}, "net_spin_moment_μB_per_formula_unit": 1.0}, "list_of_orders": [{"order": "spins opposed in all of the Ce–Ce pairs at 7.24 Å and half at 7.40 Å", "energy_meV_per_magnetic_atom": -0.3}, {"order": "spins opposed in none of the Ce–Ce pairs at 7.24 Å and all at 7.40 Å", "energy_meV_per_magnetic_atom": -0.3}, {"order": "parallel spins", "energy_meV_per_magnetic_atom": 0}, {"order": "spins opposed in none of the Ce–Ce pairs at 7.24 Å and half at 7.40 Å", "energy_meV_per_magnetic_atom": 0.1}]}, "ground_state": {"method": "r²SCAN+rVV10", "program": "dft", "energy_above_hull_meV_per_atom": 0}, "notes_on_the_results": {"notes": ["By their coarse meshes of k-points, the list's energies can be several meV off.", "The magnetic order is undecided, since the lowest states are too close to rank with confidence. One of them has opposed spins and no net moment, and the values are for another. The spins lie 7.2 Å or more apart and hardly couple, so they would be paramagnetic at all but the lowest temperatures.", "This is the lowest state found from seven collinear starts. The list's distances and energies, per Ce, are from rougher runs with fewer k-points, on the structure relaxed from parallel spins. The differences below zero are too small for those runs to tell, and the lowest had no final run. The list leaves out the state without moments, which lies at +618."]}}